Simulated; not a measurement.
{"material": "amorphous Si₃₉Ge₂₅S₃₆", "family": "selector and phase-change alloys", "design": {"base": "Ge", "second": "Si", "second_percent": 39, "third": "S", "third_percent": 36, "fourth": null, "fourth_percent": 0}, "nominal_atomic_percent": {"Ge": 25.0, "S": 36.0, "Si": 39.0}, "method": "A learned potential (a NEP) cooled 6 melts of about 100 atoms (starting temperature 1200 K) at 0.7 K/ps, under 0.3 GPa, and another, PET-MAD, annealed them. r²SCAN+rVV10 then relaxed each glass's atoms and volume at 0 K. The melts were cooled under a load, which was chosen to bring six trial glasses near their measured densities. So fast a quench leaves more disorder than a real glass has, and the composition may really crystallise or unmix. VASP then calculated the cells in r²SCAN+rVV10 at one k-point, without spin. A cell counts as relaxed if no force is over 0.15 eV/Å. A learned potential proposes how the ions follow a strain or a field, and directions in which it slides are pinned. That can leave one cell's modulus a fifth too high. The moduli are Voigt's averages, an upper bound. Neighbours are counted within 0.4 Å of the sum of their covalent radii but not across four-membered rings, and their means are over the atoms. The mean bond length averages each kind of bond's median. The formation energy is from the elements' crystals and molecules, whose runs had their own cutoff and k-meshes, with no correction. The electrons' responses are plain r²SCAN's. The spectrum is of independent electrons on a finer mesh, with the empty bands raised by HSE06's shift. Tauc's line is fitted where α is 100,000 to 400,000 per cm. The index is at 1550 nm, from that spectrum alone. The index leaves out the defects' absorption, below the Tauc gap or under 0.25 eV in r²SCAN. A nearly gapless cell's index can be a fifth from the others'.", "check_against_measurements": {"summary": "Against measurements on chalcogenide films and glasses, this method's mean error, and its root-mean-square error in a change, were: density 3% low and 4% (32 cases, and 1 with no value); Young's modulus 14% low and 20% (32 cases); index 7% high and 11% (18 cases); dielectric constant κ 4% high and 24% (8 cases, and 2 with no value); Tauc gap 22% low and 29% (27 cases). Over amorphous materials of all sorts, they were 1% high and 2% for 50 bond lengths, and 1% high and 13% for 53 coordination numbers. Between like materials the Tauc gap did no better than predicting no change. There were too few cases to judge dielectric constant κ. No formation energy or thermal conductivity was compared.", "properties": {"density": {"bar": "met", "least_change_taken_as_resolved": "10%"}, "Young's modulus": {"bar": "missed, with an error in a change of 20%, against a bar of 13% and 44% for predicting no change", "least_change_taken_as_resolved": "22%"}, "refractive index": {"bar": "missed, with an error in a change of 11%, against a bar of 3.5% and 22% for predicting no change", "least_change_taken_as_resolved": "13%"}, "mean bond length": {"bar": "missed, with an error in a change of 2.7% among films, against a bar of 2% and 22% for predicting no change", "least_change_taken_as_resolved": "4%"}, "mean coordination number": {"bar": "missed, with an error in a change of 13% (15% among films), against a bar of 10% and 69% for predicting no change", "least_change_taken_as_resolved": "17%"}}, "failed": {"Tauc gap, between like materials": "an error in a change of 29%, against a bar of 9% and 24% for predicting no change"}}, "remarks": ["Tauc's line is fitted to the cells' mean r²SCAN spectrum of independent electrons, raised by that much, where α is 100,000 to 400,000 cm⁻¹."], "density_g_per_cm3": {"mean": 2.984, "standard_error": 0.022, "cells": 6}, "youngs_modulus_gpa": {"mean": 60.13, "standard_error": 2.611, "cells": 6}, "refractive_index": {"mean": 3.055, "standard_error": 0.037, "cells": 4}, "static_dielectric_constant": {"mean": 11.956, "standard_error": 0.571, "cells": 4}, "tauc_gap_ev": {"mean": 1.33, "standard_error": 0.076, "cells": 4}, "mean_coordination": {"mean": 3.26, "standard_error": 0.009, "cells": 6}, "mean_bond_length_angstrom": {"mean": 2.314, "standard_error": 0.002, "cells": 6}, "formation_energy_ev_per_atom": {"mean": -0.18, "standard_error": 0.006, "cells": 6}, "reuss_lower_bound_on_youngs_modulus_gpa": 57.815, "neighbours": {"Ge": {"Ge": {"number": 1.68, "median_distance_angstrom": 2.507}, "S": {"number": 0.607, "median_distance_angstrom": 2.318}, "Si": {"number": 1.5, "median_distance_angstrom": 2.428}}, "S": {"Ge": {"number": 0.421, "median_distance_angstrom": 2.318}, "Si": {"number": 1.676, "median_distance_angstrom": 2.153}}, "Si": {"Ge": {"number": 0.962, "median_distance_angstrom": 2.428}, "S": {"number": 1.547, "median_distance_angstrom": 2.153}, "Si": {"number": 1.487, "median_distance_angstrom": 2.359}}}, "spectrum": {"note": "Near and below the gap it includes the defect states that so fast a quench leaves.", "photon_energy_ev": [0.3, 0.8, 1.3, 1.8, 2.3, 2.8, 3.3, 3.8, 4.3], "epsilon_2": [0.0, 0.829, 1.275, 2.436, 3.924, 5.805, 7.801, 9.271, 10.894]}, "notes_on_the_results": {"remarks": ["HSE06's highest filled and lowest empty levels at Γ, which may be a defect's, lie 0.81, 1.48, 0.76, 0.65 eV apart in the cells. It puts the six levels on each side of the gap 0.41 eV further apart, on average, than r²SCAN does.", "The cells' own indices are 3.033, 2.965, 3.074, 3.143, and those cells' mean density is 2.972 g/cm³."]}, "run_times": ["melt and quench on a learned NEP in LAMMPS, and an anneal on PET-MAD-S 1.6, 6 runs (100 atoms): 1,115 to 1,216 s each on 4 vCPUs (AMD EPYC).", "r²SCAN+rVV10 relaxation in VASP, 6 runs (100 atoms): 193 to 532 s each on 16 vCPUs (AMD EPYC, Intel Xeon).", "r²SCAN response to a field in VASP, 4 runs (100 atoms): 856 to 1,923 s each on 16 vCPUs (AMD EPYC, Intel Xeon).", "r²SCAN+rVV10 force constants in VASP, 4 runs (100 atoms): 270 to 729 s each on 16 vCPUs (AMD EPYC, Intel Xeon).", "r²SCAN+rVV10 elastic constants in VASP, 6 runs (100 atoms): 601 to 1,059 s each on 16 vCPUs (AMD EPYC, Intel Xeon).", "HSE06 levels in VASP, 4 runs (100 atoms): 80 to 102 s each on 16 vCPUs (AMD EPYC, Intel Xeon).", "r²SCAN optical spectrum in VASP, 4 runs (100 atoms): 303 to 732 s each on 16 vCPUs (AMD EPYC)."]}